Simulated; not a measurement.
{"formula": "Ga4SnSe7", "space_group": "Pc", "property": "orbital make-up of the electronic states", "method": {"name": "r²SCAN+rVV10, with Löwdin's projections of the states", "program": "our DFT code", "known_error": "In our tests on 61 crystals, our DFT code and VASP agreed within 0.05 eV on a centre and 1 point on a share nine times in ten, but another choice of orbitals often changes a share by 10 to 60% of itself, and typically moves a centre by 0.1 eV, or by 0.3 for an early metal's d and 0.7 for a metal's p."}, "notes": ["Our DFT code projects the states on free atoms' orbitals, made orthogonal by Löwdin's method, and our own script averages over energy, so counts and shares are approximate.", "A shell's centre is the mean energy of the middle 80% of its filled states, over all its element's atoms, and its marks are the means around their 10% and 90% points. Its count includes its share of the bonds, so a formally empty shell has one too.", "Energies are from the valence-band top, and states are counted down to −17 eV. A shell may have gaps between its marks, so its centre is a mean and needn't be a level. Weight in a distant band can pull a mark far out, and the centre too.", "The shares of the highest filled and the lowest empty state are means over any states that are degenerate with them. Those within 0.3 eV can differ, since a flatter band nearby can outweigh that state.", "The rest of the states lies in shells that aren't named, such as most elements' outer s, or in no orbital, as between the atoms.", "These states are calculated without spin–orbit coupling, which would split Se 4p and Sn 5p.", "The remaining notes are on the crystal's structure and ground state.", "The gap in r²SCAN+rVV10 is typically 20 to 30% too narrow, by our tests."], "structure": {"cell": {"a": 7.592, "b": 6.676, "c": 13.044, "beta": 106.78}, "sites": [["Ga", "2a", 0, 0.0614, 0], ["Ga", "2a", 0.2489, 0.4238, 0.5076], ["Ga", "2a", 0.3726, 0.2476, 0.2429], ["Ga", "2a", 0.5031, 0.073, 0.0028], ["Sn", "2a", 0.847, 0.3685, 0.1936], ["Se", "2a", 0.0909, 0.0583, 0.194], ["Se", "2a", 0.2115, 0.2444, 0.9232], ["Se", "2a", 0.3727, 0.413, 0.695], ["Se", "2a", 0.487, 0.2683, 0.4393], ["Se", "2a", 0.6096, 0.0537, 0.1965], ["Se", "2a", 0.7293, 0.2676, 0.9535], ["Se", "2a", 0.9539, 0.2745, 0.4344]], "relaxed_in": "r²SCAN+rVV10", "starting_structure": "a measured one from the Crystallography Open Database"}, "values": {"filled_shells": {"Ga 4s": {"electrons_per_atom": 1.0, "centre_eV": -7.02, "lower_mark_eV": -13.3, "upper_mark_eV": -4.1}, "Ga 4p": {"electrons_per_atom": 1.7, "centre_eV": null, "lower_mark_eV": null, "upper_mark_eV": -1.5}, "Sn 5s": {"electrons_per_atom": 1.9, "centre_eV": -5.13, "lower_mark_eV": -7.2, "upper_mark_eV": -0.6}, "Sn 5p": {"electrons_per_atom": 1.7, "centre_eV": null, "lower_mark_eV": null, "upper_mark_eV": -0.5}, "Se 4p": {"electrons_per_atom": 4.4, "centre_eV": -2.34, "lower_mark_eV": -5.6, "upper_mark_eV": -0.5}}, "shares_within_0.3_eV_of_the_valence_band_top_percent": {"Se 4p": 85, "Sn 5s": 6, "Sn 5p": 5, "Ga 4p": 2, "the rest": 2}, "shares_within_0.3_eV_of_the_conduction_band_bottom_percent": {"Ga 4s": 34, "Se 4p": 29, "Ga 4p": 12, "Sn 5p": 9, "Sn 5s": 1, "the rest": 15}, "shares_of_the_highest_filled_state_percent": {"Se 4p": 71, "Sn 5s": 12, "Sn 5p": 10, "Ga 4p": 3, "the rest": 3}, "shares_of_the_lowest_empty_state_percent": {"Ga 4s": 42, "Se 4p": 30, "Ga 4p": 10, "Sn 5p": 2, "Sn 5s": 1, "the rest": 16}}, "ground_state": {"method": "r²SCAN+rVV10", "program": "our DFT code", "energy_above_hull_meV_per_atom": 0, "magnetic_order": "none"}, "notes_on_the_results": {"notes": ["Part of Ga 4p lies far down, among the s bands, which pull its lower mark down to −12.9 eV, and can pull its centre too, which comes out at −5.47 eV, so neither is given as a value.", "Part of Sn 5p lies far down, among the s bands, which pull its lower mark down to −9.6 eV, and can pull its centre too, which comes out at −2.41 eV, so neither is given as a value."]}, "run_times": {"this_property": ["Our DFT code, r²SCAN+rVV10 single point with density of states (24 atoms, 48 k-points, 360-point k-mesh for the density of states): 3.5 min on 16 vCPUs (AMD EPYC)."]}}